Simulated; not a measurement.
{"formula": "Sr3ZnO4", "space_group": "Cmmm", "property": "surface energy and band edges", "of": {"face": "(2 2 1)", "terminations": ["O, with 2 Sr at 0.08 Å beneath it as cut", "O, with SrZn at 0.18 Å beneath it as cut"]}, "method": {"name": "r²SCAN on a slab, with HSE06 for the band edges that are marked so", "program": "dft", "known_error": "In our tests on ten faces, ionisation energies were on average 0.4 eV off in HSE06 and 0.8 in r²SCAN, and up to 1.1 and 1.7 too low (MgO), and seven faces' affinities 0.3 and 0.4 eV off on average, and up to 0.9 and 1.2; the surface energy is untested."}, "notes": ["The band edges are the crystal's own, and leave out the face's states in the gap, which either side may hold.", "The cut breaks 16.0 Sr–O (2.43 to 2.64 Å) and 3.6 Zn–O (2.24 Å) bonds per nm², for the two new faces together.", "The slab's two sides differ, so its energy and stress are their means, and any pair of numbers is in the order of the terminations.", "The slab is bare and stoichiometric. A learned potential (PET-OMat) chose its cut and starting positions, from which r²SCAN relaxed it, with its middle held. A reconstruction may have been missed.", "The remaining notes are on the crystal's structure and ground state.", "The gap in r²SCAN is typically 20 to 30% too narrow, by our tests."], "caution": "Some of these results are doubtful; see the notes after them.", "values": {"mean_surface_energy_J_per_m2": null, "ionisation_energy_eV": [3.75, 4.11], "electron_affinity_eV": [1.21, 1.57], "ionisation_energy_hse06_eV": [4.41, 4.77], "electron_affinity_hse06_eV": [0.89, 1.26], "filled_surface_states_above_valence_top_eV": 0.29, "mean_tensile_surface_stress_averaged_over_directions_N_per_m": -0.6, "outer_atoms_move_out_from_slab_middle_A": [{"O": -0.23}, {"O": -0.34}]}, "structure": {"cell": {"a": 6.946, "b": 10.49, "c": 3.414}, "sites": [["Sr", "2a", 0, 0, 0], ["Sr", "4f", 0.25, 0.25, 0.5], ["Zn", "2b", 0.5, 0, 0], ["O", "4h", 0.2903, 0, 0.5], ["O", "4i", 0, 0.2312, 0]], "relaxed_in": "r²SCAN", "starting_structure": "a guess, made by putting other elements into a known structure and scaling its cell", "slab": {"atoms": 64, "thickness_A": 17.7, "surface_cell": {"a": 6.29, "b": 9.28, "gamma": 74.7}}}, "ground_state": {"method": "r²SCAN", "program": "dft", "energy_above_hull_meV_per_atom": 192, "magnetic_order": "none"}, "notes_on_the_results": {"notes": ["Relaxed in a learned potential, the crystal would itself distort in this face's cell. That may have lowered the surface energy by up to 0.24 J/m², so it isn't given as a value. The slab's free planes may have distorted too, so its other values are less sure.", "Relaxing forms new Zn–O bonds of 1.91 Å in place of severed ones.", "The surface energy isn't converged with thickness: a thinner slab gives 0.55 J/m².", "The surface stress isn't converged with thickness: a thinner slab gives 0.3 N/m."]}, "run_times": {"this_property": ["The learned potential PET-OMat, first guess at the structure, which DFT may not use (8 atoms): 13 s on 4 vCPUs (AMD EPYC).", "The learned potential PET-OMat, screening and relaxations of candidate slabs, 3 runs (at most 128 atoms): from 3.1 min (1 face) to 7.2 min (13 faces) on 16 vCPUs (AMD EPYC), summing to 14 min.", "r²SCAN relaxation in a fixed cell, 6 runs (cell with vacuum): from 16 s (24 atoms, 15 k-points, 6 steps) to 55 s (64 atoms, 9 k-points, 11 steps) on 16 vCPUs (AMD EPYC), summing to 3.1 min.", "r²SCAN single point, 5 runs (cell with vacuum): from 13 s (40 atoms, 9 k-points) to 49 s (64 atoms, 12 k-points) on 16 vCPUs (AMD EPYC), summing to 2.5 min.", "r²SCAN single point, 9 runs: from 8 s (8 atoms, 90 k-points) to 42 s (32 atoms, 18 k-points, cell with vacuum) on 4 vCPUs (AMD EPYC), summing to 3.5 min.", "r²SCAN single point with band energies, 3 runs (cell with vacuum): from 26 s (32 atoms, 18 k-points, bands at 28 k-points) to 84 s (64 atoms, 12 k-points, bands at 17 k-points) on 16 vCPUs (AMD EPYC), summing to 2.4 min.", "r²SCAN single point with band energies, 2 runs (8 atoms, bands at 1 k-point): 7 s (105 k-points) and 7 s (54 k-points) on 4 vCPUs (AMD EPYC).", "HSE06 single point with band energies (8 atoms, 105 k-points, bands at 3 k-points): 13 s on 16 vCPUs (AMD EPYC).", "HSE06 single point, 3 runs (cell with vacuum): from 36 s (24 atoms, 8 k-points) to 43 s (40 atoms, 4 k-points) on 16 vCPUs (AMD EPYC), summing to 2.0 min.", "Together these used 6.7 vCPU-hours.", "These runs were for 3 cuts of its faces together."]}}